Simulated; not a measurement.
{"reaction": "ZnCl(NEt2) → ZnHCl + EtN=CHMe", "what": "β-Hydride elimination from NEt2 in chloro(diethylamido)zinc, in the gas", "ligands": {"NEt2": "diethylamido"}, "about": "Each species is calculated as one uncharged molecule in vacuum, in its lowest form found, whatever its form in a real solid, liquid or vapour. Molecules are chosen to fill series, and some have never been made.", "series": ["β-Hydride elimination from X in ZnClX, in the gas", "β-Hydride elimination from NEt2 in Zn(NEt2)Z, in the gas"], "method": {"program": "The DFT code, in Gaussian basis sets, with all electrons and scalar relativity (X2C).", "structures": "Shapes, conformers and spins were searched with the learned potential OrbMol-v2. The lowest few of each spin were then relaxed in PBE0-D3(BJ), which also gave the harmonic vibrations. That used x2c-TZVPPall on C and H, and the energies' basis on other atoms.", "energies": "Single points on those structures, each with a search for lower electronic states, in x2c-TZVPPall (quadruple zeta from K on) with added diffuse functions, and with no counterpoise correction. Open shells are unrestricted, and so is a singlet where that lowers it. Each species has the spin that is lowest in ωB97M-V, which is the main method. ωB97M(2) is a double hybrid.", "CCSD(T)": "On restricted Hartree–Fock orbitals, in x2c-TZVPPall, plus MP2's change on going to x2c-QZVPPall with added diffuse functions. Hf to Hg instead have cc-pwCVTZ-PP and cc-pwCVQZ-PP, with core potentials. The valence is correlated, with any shells just under it, and the rest is frozen. It isn't extrapolated to a complete basis.", "thermal_terms": "An ideal gas at 1 bar, of rigid rotors with PBE0-D3(BJ)'s unscaled harmonic vibrations. The entropy of modes under about 100 cm⁻¹ is damped by Grimme's formula. Only one conformer counts, so entropies and free energies of floppy molecules are rough. All the methods share these terms, and the spin–orbit shift.", "charges_and_bond_orders": "Intrinsic charges and spin populations come from the DFT code's own form of intrinsic atomic orbitals, and bond orders are Wiberg–Mayer indices in similar orbitals.", "spin_orbit_coupling": "Only degenerate radicals' first-order lowering is counted, from their PBE0 orbitals, or for a free atom from the DFT code's built-in PBE atom."}, "check_against_measurements": "This kind of step is unchecked, as the check had no such case. On 16 measured enthalpies of reductive elimination (of H2, CH4, SiH4 or a halogen, mostly from groups 13 and 14), ωB97M-V is off by a mean of 11 kJ/mol (3.7%), and passes the marks that were set beforehand.", "check_of_the_search": "Of 139 random reactions that were searched again, with 2.5 times the effort and other random starts, 0 of 263 species and 2 of 32 saddles came out over 4 kJ/mol lower. The largest fall in a barrier was 41 kJ/mol (13%). The reaction enthalpies moved by a mean of 0.1 kJ/mol (0.04%). That leaves out 1 whose repeat hadn't ended.", "products_less_reactants": {"enthalpy_at_298_K_kJ_per_mol": {"ωB97M-V": 79.2, "PBE0-D3(BJ)": 90.5, "r²SCAN-D4": 85.6, "ωB97M(2)": 87.5, "CCSD(T)": 96.3}, "agreement": "The 5 values agree on its sign. They span 17 kJ/mol, or 22% of ωB97M-V's.", "its_parts_kJ_per_mol": {"ωB97M-V electronic energy": 95.4, "spin–orbit shift": 0.0, "PBE0-D3(BJ) zero-point energy": -17.0, "heating to 298 K": 0.8}, "PBE0-D3(BJ)_entropy_at_298_K_J_per_mol_K": 163, "ωB97M-V_Gibbs_energy_at_1_bar_kJ_per_mol": {"298 K": 31, "500 K": -5, "700 K": -41}, "D3(BJ)_dispersion's_part_of_PBE0's_value_kJ_per_mol": 12.7}, "barrier": {"path": "One step, in the reactant's spin, in which a hydrogen moves from the ligand's β carbon to the centre, through a four-membered ring. No other mechanism was searched, and one may be faster.", "search": "It's the lowest found in 24 tries with the learned potential OrbMol-v2, refined in PBE0-D3(BJ). Only the potential's own saddle, which lies close by, was followed downhill to both sides.", "check_against_measurements": "This reaction counts as unchecked, as the check had too few cases like it. A check on 9 measured activation energies (of β-hydride elimination from alkyls of B, Al and Ga, and of the decay of SiH4, Si2H6 and GeH4) missed its marks, as only 5 gave a saddle in PBE0. With ωB97M-V added for such saddles, 9 of the same cases give one, and ωB97M-V is off by a mean of 10 kJ/mol (6.3%), and most on Si2H6, whose saddle lies under its products. Its changes between like molecules are 83% off, and too few are clear for a verdict.", "from_the_separate_reactants_to_the_saddle_without_tunnelling": {"enthalpy_at_298_K_kJ_per_mol": {"ωB97M-V": 176.6, "PBE0-D3(BJ)": 174.1, "r²SCAN-D4": 165.2, "ωB97M(2)": 178.9, "CCSD(T)": 172.3}, "agreement": "The 5 values agree on its sign. They span 14 kJ/mol, or 8% of ωB97M-V's.", "its_parts_kJ_per_mol": {"ωB97M-V electronic energy": 193.6, "spin–orbit shift": 0.0, "PBE0-D3(BJ) zero-point energy": -15.9, "heating to 298 K": -1.1}, "PBE0-D3(BJ)_entropy_at_298_K_J_per_mol_K": 1, "ωB97M-V_Gibbs_energy_at_1_bar_kJ_per_mol": {"298 K": 176, "500 K": 175, "700 K": 174}, "D3(BJ)_dispersion's_part_of_PBE0's_value_kJ_per_mol": -0.2}, "saddle_in_PBE0-D3(BJ)": {"imaginary_wavenumber_cm⁻¹": 752, "breaking": [{"bond": "C–H", "length_Å": 1.61, "order": 0.44}, {"bond": "Zn–N", "length_Å": 1.998, "order": 0.19}], "forming": [{"bond": "Zn–H", "length_Å": 1.692, "order": 0.17}], "moving_hydrogen's_intrinsic_charge_e": -0.35, "centre's_intrinsic_charge_e": 1.42, "atoms_Å": "Zn 0.000 0.000 0.000; Cl 0.142 -1.987 0.649; C -0.229 2.954 0.563; C -0.311 2.075 -0.649; N -1.369 1.243 -0.759; C -1.675 0.818 -2.119; C -2.833 -0.154 -2.127; H -0.918 3.789 0.409; H -0.554 2.426 1.461; H 0.777 3.345 0.711; H 1.055 1.259 -0.404; H 0.102 2.526 -1.558; H -1.918 1.697 -2.730; H -0.801 0.348 -2.609; H -3.079 -0.458 -3.146; H -3.715 0.304 -1.677; H -2.591 -1.050 -1.552"}}, "rates": {"method": "Transition-state theory for this one path, with no tunnelling or recrossing. It's capped where the step or its reverse would outrun the collisions of hard spheres 5 Å across. It's the forward rate alone, in the high-pressure limit, so a small molecule at a reactor's pressure can be far slower, and a surface far faster. The rates aren't checked against measurements, and an error of 10 kJ/mol changes one 8-fold at 300 °C. The methods share their entropies, whose error can be tenfold too, and isn't in the spread.", "200 °C": {"log10_of_the_rate_per_s": {"ωB97M-V": -6.4, "PBE0-D3(BJ)": -6.1, "r²SCAN-D4": -5.1, "ωB97M(2)": -6.6, "CCSD(T)": -5.9}, "spread_across_methods_in_powers_of_ten": 1.5, "in_ωB97M-V": {"set_by": "the saddle", "ΔH_kJ_per_mol": 177, "log10_of_the_prefactor_of_exp(−ΔH/RT)_per_s": 13.1}}, "300 °C": {"log10_of_the_rate_per_s": {"ωB97M-V": -2.9, "PBE0-D3(BJ)": -2.6, "r²SCAN-D4": -1.8, "ωB97M(2)": -3.1, "CCSD(T)": -2.5}, "spread_across_methods_in_powers_of_ten": 1.2, "in_ωB97M-V": {"set_by": "the saddle", "ΔH_kJ_per_mol": 177, "log10_of_the_prefactor_of_exp(−ΔH/RT)_per_s": 13.2}}, "400 °C": {"log10_of_the_rate_per_s": {"ωB97M-V": -0.4, "PBE0-D3(BJ)": -0.2, "r²SCAN-D4": 0.5, "ωB97M(2)": -0.5, "CCSD(T)": 0.0}, "spread_across_methods_in_powers_of_ten": 1.1, "in_ωB97M-V": {"set_by": "the saddle", "ΔH_kJ_per_mol": 177, "log10_of_the_prefactor_of_exp(−ΔH/RT)_per_s": 13.3}}}, "species": [{"species": "ZnCl(NEt2)", "name": "chloro(diethylamido)zinc", "formula": "C4H10ClNZn", "spin": "singlet", "starts_relaxed": {"by the learned potential": 32, "by DFT, until clearly higher": 1}, "in_PBE0-D3(BJ)": {"bonds_to_the_centre": [{"ligand": "Cl", "count": 1, "distances_Å": {"Zn–Cl": 2.078}, "bond_order": 0.48, "relaxed_force_constant_N_per_m": 257, "ligand's_intrinsic_charge_e": -0.69}, {"ligand": "NEt2", "count": 1, "distances_Å": {"Zn–N": 1.798}, "bond_order": 0.54, "relaxed_force_constant_N_per_m": 356, "ligand's_intrinsic_charge_e": -0.64}], "angles_degrees": {"Cl–Zn–N": [180]}, "centre's_charge_e": {"intrinsic": 1.33, "Bader": 1.08}, "dipole_moment_D": 2.65, "highest_filled_level_eV": -6.04, "orbital_gap_eV": 5.47, "zero_point_energy_kJ_per_mol": 365.2, "entropy_at_298_K_J_per_mol_K": 412, "strongest_harmonic_infrared_bands_[cm⁻¹,km/mol]": [[1231, 88], [1246, 66], [2956, 221], [2962, 96], [3128, 56]], "atoms_Å": "Zn 0.000 0.000 0.000; Cl -0.305 -1.240 1.639; C 1.632 2.487 0.026; C 1.063 2.262 -1.357; N 0.261 1.071 -1.420; C -0.313 0.798 -2.710; C -1.144 -0.466 -2.704; H 0.833 2.598 0.766; H 2.273 1.652 0.328; H 2.239 3.393 0.065; H 1.890 2.206 -2.082; H 0.465 3.141 -1.648; H -0.943 1.643 -3.034; H 0.480 0.705 -3.469; H -1.575 -0.664 -3.686; H -1.973 -0.387 -1.993; H -0.535 -1.334 -2.433"}}, {"species": "ZnHCl", "name": "chlorohydridozinc", "formula": "HClZn", "spin": "singlet", "starts_relaxed": {"by the learned potential": 8, "by DFT, until clearly higher": 3}, "in_PBE0-D3(BJ)": {"bonds_to_the_centre": [{"ligand": "H", "count": 1, "distances_Å": {"Zn–H": 1.502}, "bond_order": 0.66, "relaxed_force_constant_N_per_m": 242, "ligand's_intrinsic_charge_e": -0.43}, {"ligand": "Cl", "count": 1, "distances_Å": {"Zn–Cl": 2.084}, "bond_order": 0.4, "relaxed_force_constant_N_per_m": 253, "ligand's_intrinsic_charge_e": -0.72}], "angles_degrees": {"Cl–Zn–H": [180]}, "centre's_charge_e": {"intrinsic": 1.16, "Bader": 0.89}, "dipole_moment_D": 1.76, "highest_filled_level_eV": -8.93, "orbital_gap_eV": 8.27, "zero_point_energy_kJ_per_mol": 20.2, "entropy_at_298_K_J_per_mol_K": 244, "strongest_harmonic_infrared_bands_[cm⁻¹,km/mol]": [[431, 35], [457, 128], [2034, 70]], "atoms_Å": "Zn 0.000 0.000 0.000; H 1.409 -0.118 0.508; Cl -1.954 0.163 -0.706"}}, {"species": "EtN=CHMe", "name": "N-ethylethanimine", "formula": "C4H9N", "smiles": "CC=NCC", "spin": "singlet"}], "run_times": ["search over shapes, conformers and spins, with the learned potential OrbMol-v2, 3 runs (3 to 17 atoms): 12 to 74 s each on 4 vCPUs (AMD EPYC).", "PBE0-D3(BJ) relaxations and vibrations, in the DFT code (17 atoms): 131 s on 8 vCPUs (AMD EPYC).", "single points in four functionals, with PBE0's charges and bond orders, in the DFT code, 2 runs (17 atoms): 91 to 101 s each on 8 vCPUs (AMD EPYC).", "PBE0-D3(BJ) relaxations and vibrations, in the DFT code, 2 runs (3 to 14 atoms): 23 to 54 s each on 4 vCPUs (AMD EPYC).", "single points in four functionals, with PBE0's charges and bond orders, in the DFT code, 2 runs (3 to 14 atoms): 26 to 47 s each on 4 vCPUs (AMD EPYC).", "CCSD(T) in a triple-zeta basis, and MP2 in a quadruple-zeta one, in the DFT code, 3 runs (14 to 17 atoms): 19 to 412 s each on 16 vCPUs (AMD EPYC).", "CCSD(T) in a triple-zeta basis, and MP2 in a quadruple-zeta one, in the DFT code (3 atoms): 8 s on 4 vCPUs (AMD EPYC).", "search for the saddle point, with the learned potential OrbMol-v2 (17 atoms): 428 s on 4 vCPUs (AMD EPYC).", "PBE0-D3(BJ) saddle search and vibrations, in the DFT code (17 atoms): 120 s on 8 vCPUs (AMD EPYC)."]}